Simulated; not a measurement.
{"stack_from_the_bottom_up": "Rh(111) | Al3Sc(111)", "subject": "The electrical resistance and the adhesion of a clean, sharp join of two conductors, as at the floor of a via in a chip's wiring.", "series": ["Sharp joins with Rh(111) (what changes is the other conductor, and with it the match of the lattices)", "Sharp joins with Al3Sc(111) (what changes is the other conductor, and with it the match of the lattices)"], "method": {"structure": "Plane-wave PAW r²SCAN in our DFT code, at 0 K, with a smooth cutoff centred on 450 eV and no spin–orbit coupling. The slab has 125 atoms and 84 Å², with vacuum beyond it and a dipole correction. Its crystals share one plane lattice, at which each bulk was relaxed along the normal. Each lead's outer planes keep that bulk's spacing, and the upper ones move as one block. The rest was relaxed with 12 k-points in the plane and 0.2 eV of Gaussian smearing, without spin.", "search": "The learned potentials PET-MAD-XS and PET-MAD proposed forms, in 360 relaxations and short anneals. Those varied each crystal's translation and twin, and the number of each lead's atoms at its face (by whole formula units), which come from or go to its bulk. 2 of 2 independent searches ended within 0.01 J/m² of PET-MAD's lowest. r²SCAN relaxed 4 forms, and the lowest that kept both leads' crystals whole is given. The faces, their terminations and orientation, and the repeat were chosen, and not searched. The interfaces were kept sharp, so mixing and reaction weren't tried.", "resistance": "Landauer transmission at zero bias between two semi-infinite perfect crystals, from plane-wave PAW DFT in our DFT code, in r²SCAN, PBEsol and LAK (the meta-GGA of Lebeda, Aschebrock and Kümmel), all on one structure. The junction's potential comes from a slab of 238 atoms, with about 15 Å or more of each crystal, k-points that span 38 Å or more, a Gaussian smearing of 0.1 eV and no search for lower electronic states. Each crystal's potential comes from a bulk run of its own. The plane waves fade out smoothly around 450 eV in r²SCAN, 360 eV in PBEsol and 570 eV in LAK. The conductance per area, G, is averaged over the electrons' energies at 300 K, with the atoms at rest, and is summed over 74 inequivalent k-points in r²SCAN, on a fixed mesh of 12×12. With G₁ and G₂ the perfect crystals' ballistic conductances, the specific resistance is 1/G − (1/G₁ + 1/G₂)/2, a formula that takes the arriving electrons' directions to be randomised. 1 fΩ m² is 10⁻¹⁵ Ω m².", "adhesion": "The work of adhesion parts two materials. A bare lead is left with a perfect, pure face, for which any atoms come from or go to its bulk. Each half keeps the stack's plane lattice, and was shaken and relaxed by r²SCAN, with no search for reconstructions. The energies are single points with 22 k-points and 0.15 eV of smearing, extrapolated to none, each with a search for lower electronic states, which tries other magnetic orders in r²SCAN only. PBEsol and RPBE use r²SCAN's structures, scaled evenly to their own mean volume of the two leads."}, "checks_and_errors": {"resistance": "This method missed its lab check. On sharp joins of 27 pairs of elemental metals, the main method differed from the resistances measured in cold, mostly sputtered multilayers by a factor of 1.8 on average, with 16 too high, and several off by over threefold. A magnet counted by a quarter of the sum of its two spins' resistances. Without the 4 pairs that mix most in those samples the mean factor was 1.6. Where two pairs' measurements differ by over 75%, it ordered them rightly 83% of the time. Through a layer of h-BN it was many orders of magnitude under the one measurement, whose transferred sheet may not have been in clean contact. We found no usable measurement for a conducting liner, a residue or a compound's join. As a second code, SIESTA with TBtrans repeated 88 of our smaller junctions in PBEsol, on the same structures and by the same formula. Of those, 53 had a liner or residue, and 81 were drawn at random. It gave no result on 2 more. It hadn't finished 2 more. Our DFT code's whole resistance differed from SIESTA's by a median 1.9%, and by at most 17%.", "adhesion": "Works of adhesion missed our lab check, on 12 similar pairs, nearly all with Cu. Clean cells at 0 K differed from the measurements, most of which were made hot, by 99% of their size on average (10 too high).", "our_tests_of_these_stacks": "In 12 stacks, longer leads with refined k-points moved the resistance by under 4%, but by 9% through graphene. In eight, denser k-points moved the work by under 1%. Relaxing 4 Å more of each lead moved the work by up to 3%, and the resistance by up to 4% in six joins and by 5, 9 and 21% through three crystalline films. In 12 joins drawn at random, a search of twice the effort from another seed found a form over 0.01 J/m² lower once, by 0.02 J/m². Another orientation can change both values far more. ", "limits": "A real join is often rough, mixed or contaminated. A small repeat has no widely spaced misfit dislocations, and fixes the crystals' orientation and strain."}, "layers_in_r²SCAN": {"lower Rh": {"crystal": "fcc", "surface_cells": 13, "principal_strains_in_the_plane_percent": [1.7, 1.7], "strain_along_the_normal_percent": -0.9}, "upper Al3Sc": {"crystal": "L12", "surface_cells": 3, "principal_strains_in_the_plane_percent": [-1.6, -1.6], "strain_along_the_normal_percent": 0.6, "least_angle_between_its_closest_rows_and_those_of_the_crystal_below_deg": 16}, "atoms_added_to_the_lower_and_the_upper_lead's_perfect_face": [0, 0]}, "resistance": {"by_method": {"r²SCAN": {"specific_resistance_fOhm_m2": 1.29, "conductance_per_fOhm_m2": 0.4114, "perfect_crystal's_ballistic_conductance_per_fOhm_m2": {"lower Rh": 2.17, "upper Al3Sc": 0.547}, "percent_of_channels_reflected": {"lower Rh": 81.1, "upper Al3Sc": 24.8}, "percent_that_must_reflect_for_want_of_a_channel_at_the_same_wavevector_of_this_cell": {"lower Rh": 75.0, "upper Al3Sc": 0.0}, "change_in_the_resistance_on_every_other_k_point_percent": 0.8}, "PBEsol": {"specific_resistance_fOhm_m2": 1.27, "conductance_per_fOhm_m2": 0.4143, "perfect_crystal's_ballistic_conductance_per_fOhm_m2": {"lower Rh": 2.15, "upper Al3Sc": 0.549}, "percent_of_channels_reflected": {"lower Rh": 80.7, "upper Al3Sc": 24.6}, "percent_that_must_reflect_for_want_of_a_channel_at_the_same_wavevector_of_this_cell": {"lower Rh": 74.0, "upper Al3Sc": 0.0}, "change_in_the_resistance_on_every_other_k_point_percent": 0.6}, "LAK": {"specific_resistance_fOhm_m2": 1.3, "conductance_per_fOhm_m2": 0.4106, "perfect_crystal's_ballistic_conductance_per_fOhm_m2": {"lower Rh": 2.21, "upper Al3Sc": 0.548}, "percent_of_channels_reflected": {"lower Rh": 81.4, "upper Al3Sc": 25.1}, "percent_that_must_reflect_for_want_of_a_channel_at_the_same_wavevector_of_this_cell": {"lower Rh": 75.0, "upper Al3Sc": 0.0}, "change_in_the_resistance_on_every_other_k_point_percent": 0.9}}, "range_across_methods_as_percent_of_their_mean": 2.0, "what_it_adds_to_a_via_of_10_by_10_nm_in_r²SCAN_ohm": 12.9, "specific_resistance_if_the_join_scattered_every_electron_at_random_from_r²SCAN's_leads_fOhm_m2": 1.14}, "adhesion": {"lower Rh | upper Al3Sc": {"work_of_adhesion_J_m2": {"r²SCAN": 4.15, "PBEsol": 4.33, "RPBE": 3.47}, "work_functions_of_the_parted_faces_in_r²SCAN_eV": {"lower half": 5.08, "upper half": 4.33}}}, "with_copper_for_comparison": {"Cu(111) | Rh(111)": {"specific_resistance_fOhm_m2": {"r²SCAN": 0.422, "PBEsol": 0.427, "LAK": 0.418}, "work_of_adhesion_J_m2": {"r²SCAN": 3.27, "PBEsol": 3.48, "RPBE": 2.46}}, "Cu(111) | Al3Sc(111)": {"specific_resistance_fOhm_m2": {"r²SCAN": 1.59, "PBEsol": 1.6, "LAK": 1.6}, "work_of_adhesion_J_m2": {"r²SCAN": 2.57, "PBEsol": 2.73, "RPBE": 1.98}}}, "bonds_and_charges_in_r²SCAN": {"lower Rh | upper Al3Sc": {"spacing_of_the_two_first_layers_A": 2.1, "their_ranges_of_heights_A": [0.33, 0.19], "pairs_of_the_two_materials": {"Rh-Al": {"shortest_A": 2.34, "within_3.16_A": {"per_nm2": 34.5, "mean_A": 2.67}}, "Rh-Sc": {"shortest_A": 2.39, "within_3.44_A": {"per_nm2": 11.9, "mean_A": 2.87}}}, "atoms_at_the_interface": {"lower Rh": {"Rh": {"atoms": 13, "mean_bader_charge_e": -0.77, "mean_hirshfeld_moment_muB": -0.02}}, "upper Al3Sc": {"Sc": {"atoms": 3, "mean_bader_charge_e": 1.36, "mean_hirshfeld_moment_muB": 0.0}, "Al": {"atoms": 9, "mean_bader_charge_e": 0.69, "mean_hirshfeld_moment_muB": 0.0}}}}, "the leads' deeper relaxed planes": {"lower Rh": {"Rh": {"atoms": 26, "mean_bader_charge_e": 0.0, "mean_hirshfeld_moment_muB": -0.1}}, "upper Al3Sc": {"Sc": {"atoms": 6, "mean_bader_charge_e": 1.26, "mean_hirshfeld_moment_muB": 0.0}, "Al": {"atoms": 18, "mean_bader_charge_e": -0.44, "mean_hirshfeld_moment_muB": 0.0}}}, "net_bader_charge_e_per_nm2": {"lower Rh": -11.9, "upper Al3Sc": 11.9}}, "notes": ["r²SCAN found moments of up to 0.5 μB in the stack and 0.5 μB in the lower half, counting the slab's far faces. The other methods' single points lost them, so those moments may be an artefact of r²SCAN."], "structure": {"about": "The relaxed slab. Its first 26 atoms and its next 24 are perfect crystal, which the lower and the upper lead continue.", "cell_A": [[9.8499, 0.0, 0.0], [-4.925, 8.5303, 0.0], [0.0, 0.0, 34.0]], "atoms_A": [["Rh", 5.304, 4.374, 8.675], ["Rh", 4.546, 6.999, 8.675], ["Rh", 8.713, 1.094, 8.675], ["Rh", -1.894, 3.718, 8.675], ["Rh", -2.652, 6.343, 8.675], ["Rh", 1.515, 0.437, 8.675], ["Rh", 0.758, 3.062, 8.675], ["Rh", 0.0, 5.687, 8.675], ["Rh", -0.758, 8.312, 8.675], ["Rh", 3.41, 2.406, 8.675], ["Rh", 2.652, 5.031, 8.675], ["Rh", 1.894, 7.655, 8.675], ["Rh", 6.061, 1.75, 8.675], ["Rh", 4.167, 5.468, 6.5], ["Rh", 3.41, 8.093, 6.5], ["Rh", 7.577, 2.187, 6.5], ["Rh", 6.819, 4.812, 6.5], ["Rh", -3.788, 7.437, 6.5], ["Rh", 0.379, 1.531, 6.5], ["Rh", -0.379, 4.156, 6.5], ["Rh", -1.137, 6.78, 6.5], ["Rh", 3.031, 0.875, 6.5], ["Rh", 2.273, 3.5, 6.5], ["Rh", 1.515, 6.124, 6.5], ["Rh", 5.683, 0.219, 6.5], ["Rh", 4.925, 2.843, 6.5], ["Sc", 7.535, 2.19, 24.51], ["Sc", -2.315, 7.876, 24.51], ["Sc", 2.61, 5.033, 24.51], ["Al", 2.61, 7.876, 24.51], ["Al", -2.315, 5.033, 24.51], ["Al", 2.61, 2.19, 24.51], ["Al", 5.073, 0.768, 24.51], ["Al", 5.073, 6.455, 24.51], ["Al", 0.148, 3.611, 24.51], ["Al", 0.148, 0.768, 24.51], ["Al", 0.148, 6.455, 24.51], ["Al", 5.073, 3.611, 24.51], ["Sc", 4.252, 2.19, 26.884], ["Sc", 4.252, 7.876, 26.884], ["Sc", -0.673, 5.033, 26.884], ["Al", -0.673, 7.876, 26.884], ["Al", 4.252, 5.033, 26.884], ["Al", -0.673, 2.19, 26.884], ["Al", 1.789, 0.768, 26.884], ["Al", 1.789, 6.455, 26.884], ["Al", 6.714, 3.611, 26.884], ["Al", 6.714, 0.768, 26.884], ["Al", -3.136, 6.455, 26.884], ["Al", 1.789, 3.611, 26.884], ["Rh", 8.665, 1.069, 15.243], ["Rh", -1.846, 3.7, 15.245], ["Rh", -2.66, 6.382, 15.258], ["Rh", 1.551, 0.443, 15.27], ["Rh", 0.864, 2.989, 15.256], ["Rh", 0.023, 5.585, 15.194], ["Rh", -0.779, 8.28, 15.268], ["Rh", 3.49, 2.472, 15.209], ["Rh", 2.66, 5.034, 14.944], ["Rh", 1.771, 7.602, 15.242], ["Rh", 6.051, 1.8, 15.247], ["Rh", 5.329, 4.512, 15.267], ["Rh", 4.457, 7.047, 15.205], ["Rh", 7.575, 2.189, 12.993], ["Rh", 6.833, 4.801, 13.003], ["Rh", -3.793, 7.459, 13.02], ["Rh", 0.361, 1.53, 13.004], ["Rh", -0.376, 4.118, 12.996], ["Rh", -1.149, 6.766, 13.019], ["Rh", 3.051, 0.873, 13.021], ["Rh", 2.278, 3.457, 12.953], ["Rh", 1.48, 6.141, 12.948], ["Rh", 5.686, 0.236, 13.003], ["Rh", 4.957, 2.868, 13.001], ["Rh", 4.211, 5.495, 12.954], ["Rh", 3.376, 8.11, 12.999], ["Rh", 6.444, 3.288, 10.819], ["Rh", 5.695, 5.912, 10.818], ["Rh", -0.006, -0.004, 10.826], ["Rh", -0.755, 2.618, 10.818], ["Rh", -1.508, 5.247, 10.825], ["Rh", -2.272, 7.875, 10.84], ["Rh", 1.893, 1.956, 10.819], ["Rh", 1.138, 4.583, 10.809], ["Rh", 0.37, 7.226, 10.818], ["Rh", 4.545, 1.321, 10.826], ["Rh", 3.797, 3.944, 10.81], ["Rh", 3.023, 6.567, 10.81], ["Rh", 7.191, 0.658, 10.819], ["Sc", 7.54, 2.189, 17.414], ["Sc", -2.313, 7.873, 17.458], ["Sc", 2.597, 5.036, 17.333], ["Al", 2.876, 7.899, 17.285], ["Al", -2.332, 5.024, 17.272], ["Al", 2.397, 2.171, 17.311], ["Al", 5.076, 0.779, 17.28], ["Al", 5.195, 6.266, 17.329], ["Al", -0.001, 3.826, 17.274], ["Al", 0.16, 0.769, 17.277], ["Al", 0.241, 6.665, 17.307], ["Al", 4.962, 3.389, 17.294], ["Sc", 4.224, 2.171, 19.748], ["Sc", 4.281, 7.865, 19.749], ["Sc", -0.678, 5.065, 19.742], ["Al", -0.656, 7.883, 19.757], ["Al", 4.243, 5.007, 19.723], ["Al", -0.665, 2.21, 19.735], ["Al", 1.774, 0.781, 19.753], ["Al", 1.812, 6.466, 19.722], ["Al", 6.693, 3.607, 19.736], ["Al", 6.728, 0.751, 19.734], ["Al", -3.141, 6.433, 19.755], ["Al", 1.766, 3.628, 19.721], ["Sc", 0.967, 2.192, 22.104], ["Sc", 0.972, 7.877, 22.105], ["Sc", 5.892, 5.029, 22.105], ["Al", -3.958, 7.874, 22.139], ["Al", 0.972, 5.037, 22.125], ["Al", 5.897, 2.188, 22.128], ["Al", 8.356, 0.771, 22.129], ["Al", -1.491, 6.453, 22.14], ["Al", 3.425, 3.612, 22.127], ["Al", 3.43, 0.771, 22.14], ["Al", 3.433, 6.451, 22.128], ["Al", -1.496, 3.611, 22.128]]}, "run_times": ["r²SCAN relaxation of a bulk crystal, in our DFT code (1 atoms): 4 s on 8 vCPUs (AMD EPYC).", "r²SCAN relaxation of a bulk crystal, in our DFT code (4 atoms): 8 s on 16 vCPUs (AMD EPYC).", "r²SCAN relaxation of the bulk crystals on their common plane lattice, in our DFT code (4 atoms): 24 s on 16 vCPUs (AMD EPYC).", "search for the stack's forms with the learned potentials PET-MAD-XS and PET-MAD, 2 runs (125 atoms): 563 to 600 s each on 16 vCPUs (AMD EPYC).", "r²SCAN relaxation of the stack, in our DFT code, 4 runs (123 to 125 atoms): 325 to 800 s each on 16 vCPUs (AMD EPYC, Intel Xeon).", "r²SCAN single point of a strained bulk crystal, in our DFT code (1 atoms): 37 s on 16 vCPUs (Intel Xeon).", "r²SCAN single point, in our DFT code (125 atoms): 1,387 s on 32 vCPUs (AMD EPYC).", "r²SCAN relaxation of one of the parted halves, in our DFT code, 3 runs (60 to 65 atoms): 43 to 289 s each on 16 vCPUs (AMD EPYC, Intel Xeon).", "r²SCAN single point, in our DFT code, 3 runs (60 to 65 atoms): 705 to 2,989 s each on 16 vCPUs (Intel Xeon).", "PBEsol relaxation of a bulk crystal, in our DFT code (1 atoms): 9 s on 8 vCPUs (AMD EPYC).", "PBEsol relaxation of a bulk crystal, in our DFT code (4 atoms): 8 s on 16 vCPUs (AMD EPYC).", "PBEsol single point, in our DFT code, 2 runs (60 to 65 atoms): 400 to 431 s each on 16 vCPUs (Intel Xeon).", "RPBE relaxation of a bulk crystal, in our DFT code (1 atoms): 6 s on 8 vCPUs (AMD EPYC).", "RPBE relaxation of a bulk crystal, in our DFT code (4 atoms): 12 s on 16 vCPUs (AMD EPYC).", "RPBE single point, in our DFT code, 2 runs (60 to 65 atoms): 287 to 414 s each on 16 vCPUs (Intel Xeon).", "PBEsol single point, in our DFT code (125 atoms): 315 s on 32 vCPUs (Intel Xeon).", "RPBE single point, in our DFT code (125 atoms): 494 s on 32 vCPUs (Intel Xeon).", "r²SCAN transmission in our DFT code (238 atoms): 138 s on one H100.", "PBEsol transmission in our DFT code (238 atoms): 103 s on one H100.", "LAK transmission in our DFT code (238 atoms): 164 s on one H100."]}